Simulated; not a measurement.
{"formula": "Rb3K3MgI8", "space_group": "R-3m", "property": "Bader charges", "method": {"name": "r²SCAN+rVV10, with Bader's analysis of the density", "program": "our DFT code", "known_error": "In our tests on over 100 crystals, our DFT code's and VASP's mean charges of an element differed by 0.01 e in the median, and by about 0.3 e at most, in perchlorates, where our DFT code's match a calculation with all the electrons."}, "notes": ["A Bader charge is not an oxidation state: in a salt it's usually smaller, and in an alloy it also counts how the atoms share the space.", "Our own script averages the atoms' charges, and gives any maximum of the density on a bond between two like atoms of a non-metal or metalloid to those atoms.", "The values leave out spin–orbit coupling.", "The remaining notes are on the crystal's structure and ground state.", "The gap of a halide in r²SCAN+rVV10 is typically 25 to 35% too narrow, by our tests.", "With spin–orbit coupling a gap in r²SCAN+rVV10 is usually too narrow, so it needn't be nearer the real one than the gap without."], "values": {"mean_charges_e": {"Rb": 0.82, "K": 0.83, "Mg": 1.68, "I": -0.83}, "mean_basin_volumes_Å3": {"Rb": 29.9, "K": 23.1, "Mg": 7.0, "I": 58.0}}, "structure": {"cell": {"a": 10.095, "c": 23.945}, "sites": [["Rb", "9d", 0.5, 0, 0.5], ["K", "9e", 0.5, 0, 0], ["Mg", "3b", 0, 0, 0.5], ["I", "6c", 0, 0, 0.2543], ["I", "18h", 0.1389, 0.8611, 0.5728]], "relaxed_in": "r²SCAN+rVV10", "starting_structure": "a calculated one from the Alexandria database"}, "ground_state": {"method": "r²SCAN+rVV10", "program": "our DFT code", "energy_above_hull_meV_per_atom": 31, "magnetic_order": "none"}, "notes_on_the_results": {"notes": ["The basins leave out 11% of the cell, where the density is under 0.001 electrons per bohr³."]}, "run_times": {"this_property": ["Our DFT code, r²SCAN+rVV10 single point with Bader charges (15 atoms, 4×4×4 k-mesh): 57 s on 4 vCPUs (Intel Xeon)."]}}